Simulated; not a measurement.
{"formula": "La3Pt2Zn9", "space_group": "Immm", "property": "orbital make-up of the electronic states", "method": {"name": "r²SCAN, with Löwdin's projections of the states", "program": "our DFT code", "known_error": "In our tests on 61 crystals, our DFT code and VASP agreed within 0.05 eV on a centre and 1 point on a share nine times in ten, but another choice of orbitals often changes a share by 10 to 60% of itself, and typically moves a centre by 0.1 eV, or by 0.3 for an early metal's d and 0.7 for a metal's p."}, "notes": ["Our DFT code projects the states on free atoms' orbitals, made orthogonal by Löwdin's method, and our own script averages over energy, so counts and shares are approximate.", "A shell's centre is the mean energy of the middle 80% of its filled states, over all its element's atoms, and its marks are the means around their 10% and 90% points. Its count includes its share of the bonds, so a formally empty shell has one too.", "In our tests against measurement (in arXiv:1505.05245 and arXiv:2007.11150), r²SCAN put the d states of Zn and Cd 1.6 to 3.2 eV too high.", "Energies are from the Fermi level, and states are counted down to −12 eV, or −17 for La 5d and Zn 3d. A shell may have gaps between its marks, so its centre is a mean and needn't be a level. Weight in a distant band can pull a mark far out, and the centre too.", "Densities of states are of both spins, and are converged to about 5%, except beside narrow peaks and in dips. Those at the Fermi level are averaged over about 0.1 eV, so beside a steep edge they take in its tail.", "The d shell of La is wide enough to take in part of the neighbours' states, so its weight in the filled states and at the Fermi level can be too high.", "The f shell of La is empty in the free atom, so its count is mixed in from other states, and its weight in the filled states and at the Fermi level depends much on the projection.", "These states are calculated without spin–orbit coupling, which would split Pt 5d."], "caution": "Some of these results are doubtful; see the notes after them.", "values": {"filled_shells": {"La 5d": {"electrons_per_atom": 2.9, "centre_eV": -2.37, "lower_mark_eV": -6.3, "upper_mark_eV": -0.3}, "La 4f": {"electrons_per_atom": 0.2, "centre_eV": -1.63, "lower_mark_eV": -5.3, "upper_mark_eV": -0.2}, "Pt 5d": {"electrons_per_atom": 9.2, "centre_eV": -3.27, "lower_mark_eV": -5.0, "upper_mark_eV": -2.0}, "Zn 3d": {"electrons_per_atom": 10.0, "centre_eV": -7.45, "lower_mark_eV": -7.9, "upper_mark_eV": -7.0}}, "states_at_the_fermi_level_per_eV_per_atom": 0.42, "mean_states_per_eV_per_atom_in_ranges_from_the_fermi_level": {"−1.5 to 0 eV": 0.45, "−0.3 to 0 eV": 0.41, "0 to 0.3 eV": 0.46, "0 to 1.5 eV": 0.48}, "shares_at_the_fermi_level_percent": {"La 5d": 48, "Pt 5d": 5, "La 4f": 5, "Zn 3d": 1, "the rest": 41}, "states_at_the_fermi_level_per_eV_per_atom_of_its_element": {"La 5d": 0.94, "La 4f": 0.094, "Pt 5d": 0.16, "Zn 3d": 0.009}}, "structure": {"cell": {"a": 4.365, "b": 9.165, "c": 13.303}, "sites": [["La", "2a", 0, 0, 0], ["La", "4i", 0, 0, 0.3103], ["Pt", "4h", 0, 0.2213, 0.5], ["Zn", "2d", 0.5, 0, 0.5], ["Zn", "8l", 0, 0.2832, 0.1242], ["Zn", "8l", 0, 0.3556, 0.3277]], "relaxed_in": "r²SCAN", "starting_structure": "a calculated one from the Alexandria database"}, "ground_state": {"method": "r²SCAN", "program": "our DFT code", "energy_above_hull_meV_per_atom": 53, "magnetic_order": "none"}, "notes_on_the_results": {"notes": ["Within 1.5 eV of the Fermi level the density of states, per eV and atom and averaged over about 0.1 eV, is highest (0.60) at −0.45 eV. Within 1.5 eV of the Fermi level it is lowest (0.32) at −1.45 eV.", "The rest of the states lies in shells that aren't named, such as most elements' outer s, or in no orbital, as between the atoms. At the Fermi level it is so large that the named shells are a poor description. Most metals' empty p shells aren't projected on, so their neighbours' counts and shares take in part of that weight."]}, "run_times": {"this_property": ["Our DFT code, r²SCAN single point with density of states (14 atoms, 9×9×9 k-mesh, 17×17×17 k-mesh for the density of states): 2.3 min on 16 vCPUs (AMD EPYC)."]}}